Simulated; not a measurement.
{"formula": "La3BiN", "space_group": "P-1", "property": "Bader charges", "method": {"name": "r²SCAN+rVV10, with Bader's analysis of the density", "program": "our DFT code", "known_error": "In our tests on over 100 crystals, our DFT code's and VASP's mean charges of an element differed by 0.01 e in the median, and by about 0.3 e at most, in perchlorates, where our DFT code's match a calculation with all the electrons."}, "notes": ["Sites are numbered by element in the order of the structure's list, and are given only where an element's atoms differ by 0.05 e or more.", "A Bader charge is not an oxidation state: in a salt it's usually smaller, and in an alloy it also counts how the atoms share the space.", "Our own script averages the atoms' charges, and gives any maximum of the density on a bond between two like atoms of a non-metal or metalloid to those atoms.", "Electrons between the atoms, as in an electride, count as an atom's unless the density has a maximum there.", "The values leave out spin–orbit coupling.", "The remaining notes are on the crystal's structure and ground state.", "r²SCAN+rVV10 can give a metal moments that are too large, or that the real one lacks, and can choose the wrong order."], "caution": "The crystal's structure or ground state is in some doubt; see the notes after the results.", "values": {"mean_charges_e": {"La": 1.13, "Bi": -1.64, "N": -1.76}, "charges_of_unlike_sites_e": {"La1": 1.05, "La2": 1.08, "La3": 1.26}, "mean_basin_volumes_Å3": {"La": 26.5, "Bi": 42.7, "N": 14.5}}, "structure": {"cell": {"a": 6.175, "b": 6.693, "c": 7.069, "alpha": 107.07, "beta": 91.31, "gamma": 100.64}, "sites": [["La", "2i", 0.1839, 0.6855, 0.9152], ["La", "2i", 0.2831, 0.1547, 0.7863], ["La", "2i", 0.3016, 0.2131, 0.2886], ["Bi", "2i", 0.1934, 0.7202, 0.4092], ["N", "1a", 0, 0, 0], ["N", "1d", 0.5, 0, 0]], "relaxed_in": "r²SCAN+rVV10", "starting_structure": "a calculated one from the Alexandria database"}, "ground_state": {"method": "r²SCAN+rVV10", "program": "our DFT code", "energy_above_hull_meV_per_atom": 74, "magnetic_order": "ferromagnetic", "kind_of_order_is_decided_in_this_method": false}, "notes_on_the_results": {"notes": ["The remaining notes are on the crystal's structure and ground state.", "Another structure of this formula, one from OQMD in space group P6_3/mmc, lies 56 meV per atom below the crystal.", "The magnetic order is undecided, since a rougher run with opposed spins, which are slight within the atomic spheres, ended near or below parallel spins and wasn't followed up."]}, "run_times": {"this_property": ["Our DFT code, r²SCAN+rVV10 single point with Bader charges, 2 runs (10 atoms, 336 k-points, spin-polarised): 2.4 to 2.9 min each on 16 vCPUs (Intel Xeon)."]}}